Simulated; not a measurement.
{"formula": "C6H3ClF3NO", "space_group": "P2_1/c", "property": "relaxed structure and formation energy", "method": {"name": "r²SCAN+rVV10", "program": "dft", "known_error": "On molecular and organic crystals with hydrogen in our tests, none with a Hubbard U, it put 14 formation energies 0.1 eV per atom below their measured enthalpies, and made volumes 5% too small, on average. Its competing phases and elements may have used any of our builds. Put on one zero, their energies agreed within 0.13 meV per atom in nine of ten, but about one magnetic run in fifty ended in another state."}, "notes": ["The hull is built from a list of measured and predicted phases of these elements, in the same method. Most of those were relaxed by a learned potential and then loosely by DFT, which in a few left the potential's cell as it was.", "The formation energy leaves out zero-point energy, which matters with so much hydrogen, and in our tests those of compounds rich in N–H bonds lay 0.06 to 0.19 eV per atom below their measured enthalpies.", "The cohesive energy is relative to free atoms, and not to free molecules.", "An organic compound can lie far above the hull and still keep, since its bonds change only over high barriers.", "The groups are judged by their atoms' distances, and leave out bonds to metals.", "A label such as C1 counts that element's sites, in the structure's order.", "The formation energy is relative to graphite, H₂ molecules, O₂ molecules, N₂ molecules, Cl₂ molecules and F₂ molecules.", "Our list of phases has no other structure of this formula, so none was compared.", "In a crystal of molecules, the gap in r²SCAN+rVV10 was typically 35 to 45% narrower than by G₀W₀ in our tests."], "structure": {"cell": {"a": 10.637, "b": 8.342, "c": 7.792, "beta": 101.7}, "sites": [["C", "4e", 0.0925, 0.1161, 0.3733], ["C", "4e", 0.1954, 0.1961, 0.4914], ["C", "4e", 0.2001, 0.6328, 0.9731], ["C", "4e", 0.2925, 0.1134, 0.5955], ["C", "4e", 0.2953, 0.5554, 0.0867], ["C", "4e", 0.4033, 0.6459, 0.1953], ["H", "4e", 0.0374, 0.615, 0.7885], ["H", "4e", 0.1945, 0.7613, 0.9561], ["H", "4e", 0.367, 0.1773, 0.6847], ["O", "4e", 0.0006, 0.6817, 0.2211], ["N", "4e", 0.1049, 0.5487, 0.8729], ["Cl", "4e", 0.1886, 0.0981, 0.9941], ["F", "4e", 0.3787, 0.696, 0.7001], ["F", "4e", 0.4313, 0.5934, 0.3621], ["F", "4e", 0.4865, 0.1313, 0.366]], "relaxed_in": "r²SCAN+rVV10", "before_relaxation": {"source": "a measured one from the Crystallography Open Database", "space_group": "P2_1/c", "cell": {"a": 10.884, "b": 8.47, "c": 7.974, "beta": 102.65}, "sites": [["C", "4e", 0.0901, 0.1265, 0.3696], ["C", "4e", 0.192, 0.2055, 0.4868], ["C", "4e", 0.1974, 0.618, 0.9736], ["C", "4e", 0.2881, 0.1254, 0.5894], ["C", "4e", 0.2909, 0.5412, 0.0837], ["C", "4e", 0.3957, 0.631, 0.192], ["H", "4e", 0.0443, 0.5906, 0.8013], ["H", "4e", 0.1983, 0.73, 0.9677], ["H", "4e", 0.3532, 0.1814, 0.6649], ["O", "4e", 0.0002, 0.6919, 0.2247], ["N", "4e", 0.1025, 0.536, 0.8716], ["Cl", "4e", 0.1834, 0.0913, 0.989], ["F", "4e", 0.372, 0.7145, 0.6988], ["F", "4e", 0.4237, 0.5799, 0.354], ["F", "4e", 0.4962, 0.1202, 0.363]]}}, "values": {"formation_energy_eV_per_atom": -0.668, "energy_above_hull_meV_per_atom": 199, "cohesive_energy_eV_per_atom": 4.99, "band_gap_eV": 3.23, "gap_is_direct": false, "least_direct_gap_eV": 3.25, "density_g_per_cm3": 1.94, "volume_Å3_per_atom": 11.28, "magnetic_order": "none", "covalent_groups_of_non_metals_per_formula_unit": {"C6H3ClF3NO": 1}, "dimensions_of_bonding": 0, "is_polar": false, "nearest_neighbours_Å": {"H–N": 1.03, "C–H": 1.08, "C–O": 1.24, "C–F": 1.35, "C–C": 1.36, "C–Cl": 1.72}, "neighbours": {"C1": "1 O at 1.24 Å, 1 N at 1.38 Å and 1 C at 1.44 Å", "C2": "2 C at 1.36 and 1.44 Å (122° apart) and 1 Cl at 1.72 Å", "C3": "1 H at 1.08 Å, 1 N at 1.34 Å and 1 C at 1.36 Å (N–C–C 120°)", "C4": "1 H at 1.08 Å and 2 C at 1.36 and 1.41 Å (C–C–C 120°)", "C5": "3 C (1 at 1.36, 1 at 1.41 and 1 at 1.49 Å)", "C6": "3 F (2 at 1.35 and 1 at 1.36 Å) and 1 C at 1.49 Å", "H1": "1 N at 1.03 Å, facing 1 O at 1.79 Å (N–H···O 141°)", "H2 and H3": "1 C at 1.08 Å", "O": "1 C at 1.24 Å", "N": "1 H at 1.03 Å and 2 C at 1.34 and 1.38 Å (C–N–C 125°)", "Cl": "1 C at 1.72 Å", "F1, F2 and F3": "1 C at 1.35 to 1.36 Å"}, "lowest_mixture_of_other_formulas": [{"formula": "C", "share_of_atoms": 0.311}, {"formula": "NH4Cl", "space_group": "P-43m", "share_of_atoms": 0.3, "formation_energy_eV_per_atom": -0.706, "structure_is_from": "the Materials Project"}, {"formula": "CF4", "space_group": "C2/c", "share_of_atoms": 0.25, "formation_energy_eV_per_atom": -2.036, "structure_is_from": "the Materials Project"}, {"formula": "CO2", "space_group": "Pa-3", "share_of_atoms": 0.1, "formation_energy_eV_per_atom": -1.384, "structure_is_from": "the Materials Project"}, {"formula": "C2Cl6", "space_group": "Pnma", "share_of_atoms": 0.022, "formation_energy_eV_per_atom": -0.301, "structure_is_from": "the Materials Project"}, {"formula": "N2", "space_group": "P4_2/mnm", "share_of_atoms": 0.017, "formation_energy_eV_per_atom": -0.047, "structure_is_from": "the Materials Project"}], "energy_above_that_mixture_meV_per_atom": 199}, "measured": ["Measured at 120 K: a = 10.884 Å, b = 8.470 Å, c = 7.974 Å and β = 102.65° (Crystal Structure Report Archive 700, 2009; COD 1520371). The relaxed volume is 5.6% smaller. In the measured cell, the relaxed fractional coordinates put every atom but H within 0.18 Å of its measured place, and every H within 0.29 Å. A measured place of H is often rough, above all where it was found with X-rays, which hardly see H and put it too near the atom that it is bonded to.", "Measured: volume 11.95 Å³/atom (120 K, diffraction)."], "notes_on_the_results": {"notes": ["DFT reaches this structure both by itself and after a learned potential has taken the relaxation's first steps. No distortion of lower symmetry was looked for, except any that an order of spins or orbitals brings, so the crystal may be unstable against one.", "Its volume ends 6% smaller than in the measured structure from which it began. The calculation leaves out thermal and zero-point expansion.", "The strongest bonds, judged by their lengths, form separate C₆H₃ONClF₃ groups, and the shortest contact between those is H–O at 1.79 Å. Between atoms other than H it is O–N at 2.67 Å.", "The relaxed crystal is itself among the listed phases, and the Materials Project or the COD lists a sample in its space group.", "No moments survive from a start with parallel spins.", "The band gap is indirect, from the zone-boundary point k = (0.5, 0, 0) to Γ. The least direct gap lies at the zone-boundary point k = (0.5, 0, 0). Here k is in the reciprocal axes of the conventional cell."]}, "run_times": {"relaxation_and_ground_state": ["The learned potential PET-MAD, first guess at the structure, which DFT may not use (60 atoms): 40 s on 4 vCPUs (AMD EPYC).", "r²SCAN+rVV10 single point, 2 runs (60 atoms, 18 k-points, spin-polarised): 27 to 28 s each on 16 vCPUs (Intel Xeon).", "r²SCAN+rVV10 relaxation, 4 runs (60 atoms): from 15 s (12 k-points, 5 steps) to 82 s (60 k-points, 2 steps) on 16 vCPUs (Intel Xeon), summing to 2.8 min.", "r²SCAN+rVV10 single point with band energies, 2 runs (60 atoms, 18 k-points): 22 s (bands at 50 k-points) and 26 s (bands at 68 k-points) on 16 vCPUs (Intel Xeon).", "Together these used 75 vCPU-minutes."]}}